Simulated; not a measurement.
{"formula": "CaZn2TeO6", "space_group": "R3", "property": "spontaneous polarisation and its reversal", "method": {"name": "r²SCAN, by the Berry phase along a path from a relaxed non-polar structure, at 0 K", "program": "The DFT code, with our own scripts for that structure, the path, the branch and the barrier", "known_error": "In our tests on 22 ferroelectric phases, the polarisation at 0 K was typically 28% from the one measured at finite temperature and usually too high, by half or more in all five with barriers under 5 meV per atom. At worst it was 6.6 times the measured one in SrBi₂Ta₂O₉ and 3.5 times in Sn₂P₂S₆, or 1.9 and 2.3 times other published values, which we took up only after seeing those misses. No measurement tests the barrier or the field."}, "notes": ["The polarisation is the change from the reference, a non-polar structure halfway to the reversed crystal, on the one branch that the Berry phase follows over 6 points of a path from there to the crystal, which are interpolated and not relaxed. It is the charge that this route carries, and one that moves other atoms, or turns whole molecules, can give another size or the opposite sign.", "The reference was relaxed with its symmetry held, and is given with its own axes, origin and order of sites.", "The shifts of the crystal's sites run from the reference to the crystal, and are measured from the mean of the O atoms.", "The ideal field comes from the path's steepest slope of the energy against the polarisation, with the whole crystal turning over at once. Real crystals switch at far lower fields, by moving the walls between domains, if they don't break down first.", "Of three far references that were found, DFT was given only the one that a learned potential, PET-OMat, chose after relaxing each itself. No value here is the potential's.", "References were sought only in the crystal's primitive cell. An antipolar order that needs a larger cell wasn't tried, and could lie far lower, even below the crystal.", "The values leave out spin–orbit coupling.", "The remaining notes are on the crystal's structure and ground state.", "The gap in r²SCAN is typically 20 to 30% too narrow, by our tests."], "caution": "Some of these results are doubtful; see the notes after them.", "structure": {"cell": {"a": 5.33, "c": 14.398}, "sites": [["Ca", "3a", 0, 0, 0], ["Zn", "3a", 0, 0, 0.217], ["Zn", "3a", 0, 0, 0.7251], ["Te", "3a", 0, 0, 0.5113], ["O", "9b", 0.0284, 0.3514, 0.1081], ["O", "9b", 0.0636, 0.6894, 0.2626]], "relaxed_in": "r²SCAN", "starting_structure": "a calculated one from the Alexandria database"}, "values": {"spontaneous_polarisation_μC_per_cm2": 49.1, "switching_barrier_upper_bound_meV_per_atom": 38.7, "polar_well_depth_upper_bound_meV_per_atom": -13.2, "ideal_switching_field_upper_bound_MV_per_cm": 31.6, "its_components_along_the_axes_μC_per_cm2": {"c": -49.1}, "quanta_between_branches_μC_per_cm2": {"c": 195}, "shifts_along_the_polarisation_Å": {"Ca": 0.27, "Zn1": 0.0, "Zn2": 1.38, "Te": 0.11, "O1": 0.15, "O2": -0.15}, "reference_band_gap_eV": 3.09, "reference_energy_above_the_crystal_meV_per_atom": -13.2, "reference_structure": {"space_group": "R-3", "cell": {"a": 5.254, "c": 15.888}, "sites": [["Ca", "3a", 0, 0, 0], ["Zn", "6c", 0, 0, 0.198], ["Te", "3b", 0, 0, 0.5], ["O", "18f", 0.0167, 0.3696, 0.2338]]}}, "ground_state": {"method": "r²SCAN", "program": "dft", "energy_above_hull_meV_per_atom": 67, "magnetic_order": "none"}, "notes_on_the_results": {"notes": ["Barrier to reversal: at most 38.7 meV per atom, which is the rise out of the reference, since that lies lower. The crystal needs only 25.5 meV per atom, or less, to fall into it, over a hump at 37% of the way. The points between the two are interpolated and not relaxed, and another route could be easier.", "The path has a gap at every point that was calculated.", "Another reference, in space group R32, lies 512 meV per atom above the crystal. It gives no polarisation, since it has no gap, or one under 0.15 eV, in r²SCAN (whose gaps are usually too narrow).", "The search went on to far references, which take a large shear, or a shift of over 1.2 Å for some atom or 0.56 Å as a root mean square. Their paths' values are printed only for comparison, since a real crystal may well not switch by so long a route.", "A far one, in space group R32, lies 253 meV per atom above the crystal. Its unrelaxed path's barrier is 429 meV per atom, and it carries 49.1 μC/cm².", "The reference lies below the crystal, so the crystal is at best metastable."]}, "run_times": {"this_property": ["r²SCAN relaxation, 5 runs (10 atoms): from 8 s (81 k-points, 2 steps) to 26 s (108 k-points, 12 steps) on 4 vCPUs (Intel Xeon), summing to 79 s.", "r²SCAN relaxation (10 atoms, 7×7×7 k-mesh, 2 steps): 8 s on 16 vCPUs (AMD EPYC).", "r²SCAN single point, 3 runs (10 atoms): from 17 s (7×7×7 k-mesh) to 20 s (9×9×9 k-mesh) on 4 vCPUs (Intel Xeon), summing to 54 s.", "r²SCAN single point with band energies, 4 runs (10 atoms): from 6 s (108 k-points, bands at 10 k-points) to 16 s (108 k-points, bands at 66 k-points) on 4 vCPUs, summing to 38 s.", "r²SCAN single point with Berry-phase polarisation, 16 runs (10 atoms): from 6 s (5×5×5 k-mesh) to 20 s (7×7×7 k-mesh) on 4 vCPUs, summing to 3.1 min.", "The learned potential PET-OMat, screening of polarisation-switching paths (10 atoms, 3 paths): 16 s on 4 vCPUs (Intel Xeon).", "Together these used 27 vCPU-minutes."]}}